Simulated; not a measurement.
{"material": "LiPd2Tl", "space_group": "I4/mmm (139)", "method": "Plane-wave PAW DFT in our DFT code, on a perfect, fully ordered crystal, which may really be disordered, or stable only at another pressure or temperature. The main method, r²SCAN, relaxed it at 0 K within its space group, and searched its primitive cell for a lower electronic or magnetic state. Its Fermi surface is in r²SCAN, PBEsol, LAK (the meta-GGA of Lebeda, Aschebrock and Kümmel), HSE06 and r²SCAN with spin–orbit coupling, all from that structure and any moments, with no further search. Spin–orbit coupling is left out unless it's named. The interpolated bands were cut into sheets at a row of energies, for a thermal mean at 295 K, and Chambers's formula was summed over the electrons' semiclassical orbits on them, without magnetic breakdown. Except in any section on phonons, the scattering isn't calculated. Every state is assumed to have either the same mean free path λ or the same relaxation time, whose size then cancels from the weak-field Hall coefficient.", "definitions": "The Hall tensor R is that of E = (R B) × J, and is negative for electrons. Its mean is a third of its trace. The Hall density is 1/|eR|, from that mean, and counts the carriers only for a single round pocket. ρλ is the resistivity times an equal path, and its mean is that of the mean conductivity. The Hall mobility is the size of the mean R over the mean resistivity, so in an anisotropic metal it mixes directions. It's left out where the anisotropy is extreme, or puts it above the mobility for every choice of axes. The ballistic conductance is per area of the named plane. x lies along a, y in the plane of a and b, and z at right angles to both.", "tests": "Our tests, as shares of a Hall tensor's largest component (or of 0.5e-10 m³/C, if that is more), for assumed scattering: in the main method, finer meshes and sheets moved about 4,000 metals' tensors at 0 K by a median 0.3%, about one in 100 by over 10%, and the worst by 56%. Our own sum over the triangles stands in for the orbits where the usual sheets failed, where ρλ differs over tenfold between directions, or where the tensors at 0 and 295 K lie very far apart. In PBEsol, VASP with BoltzTraP2 repeated 131 cells of up to 8 atoms within a median 2.5% for equal paths and 5% for equal times, though a tenth were over about 20% off, and the worst 73%. The finer settings moved the mean transverse magnetoresistance at 100 T nm by a median 0.3% of itself and up to 20%, where it's over 0.001%. HSE06's k-mesh is twice as coarse as the others', and neither it nor the phonons' meshes were tested.", "lab_check": "Our Hall coefficients missed their lab check, which was fixed beforehand for equal paths. In 15 nonmagnetic compounds at room temperature, two of them silicides and none an aluminide, the main method's differed from the measured ones by a median 59%, with one sign wrong, and 5 of 14 elements' signs were wrong too. For equal times the compounds' differed by 57%, with no sign wrong. With the phonons' own scattering they differed by 39%, with no sign wrong, in the 14 that gave a value. Most of the measurements are of films or were read off figures, and three doubtful ones were left out. Other studies of three of our worst misses, which we looked for only afterwards, differ from those used by up to tenfold and lie nearer to ours, so these figures may overstate our errors up to twofold.", "doubts": ["Some of these results are doubtful; see the notes after them."], "with_the_phonons'_scattering": {"method": "The linearised Boltzmann equation was solved at 295 K, at each functional's own 0 K lattice and without spin–orbit coupling, with harmonic phonons and their couplings from density-functional perturbation theory. It leaves out thermal expansion, anharmonicity, defects and all other scattering. The mean free path is ρλ over the resistivity, averaged over three axes.", "by_method": {"r²SCAN": {"Hall_coefficient_1e-10_m3_C": {"field along a": -0.901, "field along c": 0.971, "mean": -0.277}, "resistivity_uohm_cm": {"along a": 8.02, "along c": 3.06, "mean": 5.2}, "mean_free_path_nm": 23.0, "Hall_mobility_cm2_V_s": 5.3, "cell_lengths_A": [4.15, 4.15, 7.499]}, "PBEsol": {"Hall_coefficient_1e-10_m3_C": {"field along a": -0.82, "field along c": 1.26, "mean": -0.127}, "resistivity_uohm_cm": {"along a": 7.5, "along c": 2.86, "mean": 4.87}, "mean_free_path_nm": 24.1, "Hall_mobility_cm2_V_s": 2.6, "cell_lengths_A": [4.109, 4.109, 7.462]}, "RPBE": {"Hall_coefficient_1e-10_m3_C": {"field along a": -1.09, "field along c": 0.808, "mean": -0.455}, "resistivity_uohm_cm": {"along a": 9.25, "along c": 3.46, "mean": 5.94}, "mean_free_path_nm": 21.0, "Hall_mobility_cm2_V_s": 7.7, "cell_lengths_A": [4.239, 4.239, 7.664]}}, "the_resistivity's_lab_check": "This method missed its lab check. At room temperature the main method differed from the measured phonon-limited resistivities of 10 compounds by a factor of 1.6 on average (7 too low). Studies of one compound can differ by 70%. It differed from 16 less certain values, most of which include defects' resistance, by a factor of 1.9 on average (15 too low)."}, "Hall_coefficient_at_295_K_for_assumed_scattering_1e-10_m3_C": {"r²SCAN": {"equal_mean_free_paths": {"field along a": -0.873, "field along c": 1.81, "mean": 0.022}, "equal_relaxation_times": {"field along a": -0.882, "field along c": 0.782, "mean": -0.327}}, "PBEsol": {"equal_mean_free_paths": {"field along a": -0.826, "field along c": 1.97, "mean": 0.104}, "equal_relaxation_times": {"field along a": -0.84, "field along c": 0.94, "mean": -0.246}}, "LAK": {"equal_mean_free_paths": {"field along a": -0.936, "field along c": 1.64, "mean": -0.079}, "equal_relaxation_times": {"field along a": -0.998, "field along c": 0.707, "mean": -0.43}}, "HSE06": {"equal_mean_free_paths": {"field along a": -0.913, "field along c": 1.85, "mean": 0.007}, "equal_relaxation_times": {"field along a": -0.886, "field along c": 0.813, "mean": -0.32}}, "r²SCAN with spin–orbit coupling": {"equal_mean_free_paths": {"field along a": -0.867, "field along c": 2.02, "mean": 0.095}, "equal_relaxation_times": {"field along a": -0.879, "field along c": 0.978, "mean": -0.26}}}, "its_mean_for_equal_paths": {"sign": "The methods disagree on its sign.", "range_across_methods_1e-10_m3_C": 0.183, "as_percent_of_their_mean_size": 300.0, "equal_times_give_the_opposite_sign_in": ["PBEsol", "r²SCAN with spin–orbit coupling"]}, "by_band_in_r²SCAN_for_equal_paths": {"about": "The bands near the Fermi level, upwards in energy, but for those with next to no part. Two that a screw axis sticks together on a face of the zone count as one.", "bands": [{"percent_of_the_conductivity": 42.3, "part_of_the_mean_Hall_coefficient_1e-10_m3_C": 1.53}, {"percent_of_the_conductivity": 57.7, "part_of_the_mean_Hall_coefficient_1e-10_m3_C": -1.51}]}, "magnetoresistance": {"about": "The rise of the resistivity in a field, in % and to no finer than 0.001, for equal paths. It depends only on the field times the path. A mean is over fields and currents along x, y and z. These values have no lab check.", "transverse_mean": {"r²SCAN": {"100 T nm": 0.62, "1000 T nm": 21.0}, "PBEsol": {"100 T nm": 0.6, "1000 T nm": 21.0}, "LAK": {"100 T nm": 0.65, "1000 T nm": 22.0}, "HSE06": {"100 T nm": 0.62, "1000 T nm": 21.0}, "r²SCAN with spin–orbit coupling": {"100 T nm": 0.53, "1000 T nm": 20.0}}, "longitudinal_mean": {"r²SCAN": {"100 T nm": 0.34, "1000 T nm": 9.4}, "PBEsol": {"100 T nm": 0.32, "1000 T nm": 9.0}, "LAK": {"100 T nm": 0.37, "1000 T nm": 10.0}, "HSE06": {"100 T nm": 0.34, "1000 T nm": 9.3}, "r²SCAN with spin–orbit coupling": {"100 T nm": 0.25, "1000 T nm": 8.5}}, "in_r²SCAN_at_100_T_nm": {"field along x": {"current along x": 0.45, "current along y": 0.69, "current along z": 0.61}, "field along y": {"current along x": 0.69, "current along y": 0.45, "current along z": 0.61}, "field along z": {"current along x": 0.57, "current along y": 0.57, "current along z": 0.13}}}, "Fermi_surface": {"r²SCAN": {"rho_lambda_1e-16_ohm_m2": {"along a": 17.5, "along c": 7.74, "mean": 12.3}, "mean_speed_1e5_m_s": 10.7, "ballistic_conductance_1e15_S_m2": {"(001)": 0.836, "(100)": 0.456, "(110)": 0.523, "(101)": 0.578, "(111)": 0.552}}, "PBEsol": {"rho_lambda_1e-16_ohm_m2": {"along a": 17.6, "along c": 7.71, "mean": 12.3}, "mean_speed_1e5_m_s": 10.1, "ballistic_conductance_1e15_S_m2": {"(001)": 0.839, "(100)": 0.457, "(110)": 0.522, "(101)": 0.578, "(111)": 0.551}}, "LAK": {"rho_lambda_1e-16_ohm_m2": {"along a": 17.3, "along c": 7.81, "mean": 12.3}, "mean_speed_1e5_m_s": 10.8, "ballistic_conductance_1e15_S_m2": {"(001)": 0.83, "(100)": 0.456, "(110)": 0.525, "(101)": 0.579, "(111)": 0.554}}, "HSE06": {"rho_lambda_1e-16_ohm_m2": {"along a": 17.5, "along c": 7.76, "mean": 12.3}, "mean_speed_1e5_m_s": 12.3, "ballistic_conductance_1e15_S_m2": {"(001)": 0.833, "(100)": 0.452, "(110)": 0.522, "(101)": 0.578, "(111)": 0.552}}, "r²SCAN with spin–orbit coupling": {"rho_lambda_1e-16_ohm_m2": {"along a": 17.9, "along c": 7.79, "mean": 12.5}, "mean_speed_1e5_m_s": 10.4, "ballistic_conductance_1e15_S_m2": {"(001)": 0.828, "(100)": 0.447, "(110)": 0.512, "(101)": 0.57, "(111)": 0.542}}}, "at_0_K": {"Hall_coefficient_1e-10_m3_C": {"r²SCAN": {"equal_mean_free_paths": {"field along a": -0.875, "field along c": 1.82, "mean": 0.024}, "equal_relaxation_times": {"field along a": -0.884, "field along c": 0.784, "mean": -0.328}}}, "largest_change_of_a_component_with_finer_meshes_and_sheets_in_r²SCAN": {"equal_mean_free_paths": {"1e-10_m3_C": 0.001, "percent_of_the_largest_component": 0.0}, "equal_relaxation_times": {"1e-10_m3_C": 0.001, "percent_of_the_largest_component": 0.1}}}, "copper_calculated_likewise": {"Hall_coefficient_at_295_K_1e-10_m3_C": {"with_the_phonons'_scattering": {"r²SCAN": -0.399, "PBEsol": -0.389, "RPBE": -0.477}, "equal_mean_free_paths": {"r²SCAN": -0.357, "PBEsol": -0.358, "LAK": -0.35, "HSE06": -0.375}, "equal_relaxation_times": {"r²SCAN": -0.452, "PBEsol": -0.453, "LAK": -0.444, "HSE06": -0.472}}, "transverse_magnetoresistance_at_100_T_nm_percent": {"r²SCAN": 0.027, "PBEsol": 0.027, "LAK": 0.027, "HSE06": 0.028}}, "structure_in_r²SCAN": {"conventional_cell": {"lengths_A": [4.1505, 4.1505, 7.4992], "angles_deg": [90.0, 90.0, 90.0]}, "primitive_vectors_A": [[-2.0752, 2.0752, 3.7496], [2.0752, -2.0752, 3.7496], [2.0752, 2.0752, -3.7496]], "fractional_sites": [["Li", 0.0, 0.0, 0.0], ["Pd", 0.75, 0.25, 0.5], ["Pd", 0.25, 0.75, 0.5], ["Tl", 0.5, 0.5, 0.0]]}, "notes_on_the_results": {"doubts": ["The mean Hall coefficient's sign depends on the scattering: r²SCAN's for equal paths is the opposite of that for equal times and the phonons' own scattering in r²SCAN, PBEsol and RPBE, and so may be wrong.", "In r²SCAN its bands' parts of the mean Hall coefficient for equal paths nearly cancel, so unequal scattering could change even its sign.", "In r²SCAN its ρλ differs 2.3-fold between directions, so a polycrystal's Hall coefficient can lie far from this mean."]}, "run_times": ["r²SCAN relaxation of the crystal, with a search for lower electronic states, in our DFT code (4 atoms): 455 s on 32 vCPUs (Intel Xeon).", "r²SCAN Fermi sheets at 295 K, with their orbits in a magnetic field, in our DFT code (4 atoms): 169 s on 16 vCPUs (Intel Xeon).", "r²SCAN Fermi sheets at 0 K, with their orbits in a magnetic field, in our DFT code, 2 runs (4 atoms): 27 to 36 s each on 16 vCPUs (AMD EPYC, Intel Xeon).", "PBEsol Fermi sheets at 295 K, with their orbits in a magnetic field, in our DFT code (4 atoms): 134 s on 16 vCPUs (Intel Xeon).", "LAK Fermi sheets at 295 K, with their orbits in a magnetic field, in our DFT code (4 atoms): 180 s on 16 vCPUs (Intel Xeon).", "HSE06 Fermi sheets at 295 K, with their orbits in a magnetic field, in our DFT code (4 atoms): 122 s on 16 vCPUs (Intel Xeon).", "r²SCAN with spin–orbit coupling Fermi sheets at 295 K, with their orbits in a magnetic field, in our DFT code (4 atoms): 126 s on 16 vCPUs (Intel Xeon).", "r²SCAN phonons and their Hall coefficient, in our DFT code (4 atoms): 834 s on 32 vCPUs (AMD EPYC).", "PBEsol relaxation of the crystal, with a search for lower electronic states, in our DFT code (4 atoms): 75 s on 32 vCPUs (AMD EPYC).", "PBEsol phonons and their Hall coefficient, in our DFT code (4 atoms): 551 s on 32 vCPUs (AMD EPYC).", "RPBE relaxation of the crystal, with a search for lower electronic states, in our DFT code (4 atoms): 282 s on 32 vCPUs (Intel Xeon).", "RPBE phonons and their Hall coefficient, in our DFT code (4 atoms): 1,870 s on 32 vCPUs (Intel Xeon)."]}